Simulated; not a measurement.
{"formula": "Y3CuGe2", "space_group": "Pnma", "property": "electric field gradients and quadrupole couplings", "method": {"name": "r²SCAN", "program": "dft", "known_error": "In our tests on 74 crystals, 83 quadrupole couplings of various elements lay typically 10% from the measured ones, and within 25% four times in five, though small ones can be far off."}, "notes": ["The gradients are for atoms at rest. Vzz is the tensor's principal value of largest size. A coupling is the size of eQVzz/h, for the isotope's tabulated quadrupole moment Q (Stone, IAEA, INDC(NDS)-0833, 2021). A site's number counts its element's sites in the structure's order."], "values": {"sites": {"Y1": {"Vzz_1e21_V_per_m2": -1.89, "asymmetry": 0.21}, "Y2": {"Vzz_1e21_V_per_m2": 5.79, "asymmetry": 0.39}, "Y3": {"Vzz_1e21_V_per_m2": 2.17, "asymmetry": 0.73}, "Cu": {"Vzz_1e21_V_per_m2": 3.24, "asymmetry": 0.27, "Vzz_axis": "at 78° to its shortest bond (to Ge)", "isotope": "63Cu", "quadrupole_coupling_size_MHz": 17.3, "highest_NQR_line_MHz": 8.74}, "Ge1": {"Vzz_1e21_V_per_m2": -6.07, "asymmetry": 0.52, "isotope": "73Ge", "quadrupole_coupling_size_MHz": 28.8, "highest_NQR_line_MHz": 4.69}, "Ge2": {"Vzz_1e21_V_per_m2": 3.43, "asymmetry": 0.35, "isotope": "73Ge", "quadrupole_coupling_size_MHz": 16.3, "highest_NQR_line_MHz": 2.68}}}, "structure": {"cell": {"a": 11.349, "b": 4.187, "c": 11.515}, "sites": [["Y", "4c", 0.0607, 0.25, 0.1242], ["Y", "4c", 0.2117, 0.25, 0.8022], ["Y", "4c", 0.3773, 0.25, 0.0599], ["Cu", "4c", 0.133, 0.25, 0.3624], ["Ge", "4c", 0.3096, 0.25, 0.4943], ["Ge", "4c", 0.479, 0.25, 0.8158]], "relaxed_in": "r²SCAN", "starting_structure": "a calculated one from the Alexandria database"}, "ground_state": {"method": "r²SCAN", "program": "dft", "energy_above_hull_meV_per_atom": 11, "magnetic_order": "none"}, "notes_on_the_results": {"notes": ["By Löwdin's projections, Cu's d orbitals hold 9.67 electrons, and dxy + dx²−y² − (dxz + dyz)/2 − dz² is −0.01, with z along the axis of Vzz. These counts move charge from anions to cations, so they compare only between sites with like neighbours, and to about 0.03 electron. A positive imbalance makes Vzz more positive, but uneven p orbitals, which aren't counted, often outweigh it.", "At Y1, Y2, Y3, Ge1 and Ge2, a coarser mesh of k-points may change the gradient by up to a quarter, or by 0.04 × 10²¹ V/m² where it is small."]}, "run_times": {"this_property": ["r²SCAN single point with electric field gradients, 2 runs (24 atoms): 61 s (162 k-points) and 92 s (352 k-points) on 16 vCPUs (Intel Xeon).", "r²SCAN single point (24 atoms, 162 k-points): 47 s on 16 vCPUs (Intel Xeon).", "Together these used 53 vCPU-minutes."]}}